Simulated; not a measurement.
{"formula": "BiBrCl2", "space_group": "Cm", "property": "relaxed structure and formation energy", "method": {"name": "r²SCAN+rVV10", "program": "dft", "known_error": "On layered crystals in our tests, it missed measured formation enthalpies by 0.08 eV per atom and volumes by 1.9% on average. Its competing phases and elements may have used any of our builds. Put on one zero, their energies agreed within 0.13 meV per atom in nine of ten, but about one magnetic run in fifty ended in another state."}, "notes": ["A learned potential took the relaxation's first steps, and DFT finished it. No distortion of lower symmetry was looked for, except any that an order of spins or orbitals brings, so the crystal may be unstable against one.", "The values with spin–orbit coupling rest on a further run, with no atom moved. All the others leave it out. In our tests on four compounds of Pb, formation energies lay 0.12 eV per atom below measured enthalpies on average without the coupling, and 0.03 below with it.", "The hull is built from a list of measured and predicted phases of these elements, in the same method. Most of those were relaxed by a learned potential and then loosely by DFT, which in a few left the potential's cell as it was.", "Without spin–orbit coupling, which lowers free atoms of Tl, Pb, Bi and Po, the cohesive energy is too high.", "A label such as Cl1 counts that element's sites, in the structure's order.", "The formation energy is relative to rhombohedral Bi, solid Br₂ and Cl₂ molecules.", "Without spin–orbit coupling, the gap in r²SCAN+rVV10 of a compound of Pb, Bi or Po can be far wider than the real one, as it is in PbTe and Bi₂Te₃.", "With spin–orbit coupling a gap in r²SCAN+rVV10 is usually too narrow, so it needn't be nearer the real one than the gap without."], "values": {"formation_energy_eV_per_atom": -1.069, "energy_above_hull_meV_per_atom": 23, "cohesive_energy_eV_per_atom": 2.73, "band_gap_eV": 3.3, "gap_is_direct": false, "least_direct_gap_eV": 3.4, "density_g_per_cm3": 4.58, "volume_Å3_per_atom": 32.62, "magnetic_order": "none", "formation_energy_with_spin_orbit_eV_per_atom": -0.964, "band_gap_with_spin_orbit_eV": 2.39, "least_direct_gap_with_spin_orbit_eV": 2.5, "dimensions_of_bonding": 2, "is_polar": true, "nearest_neighbours_Å": {"Bi–Cl": 2.73, "Bi–Br": 2.86}, "neighbours": {"Bi": "4 Cl (2 at 2.73 and 2 at 2.74 Å) and 2 Br at 2.86 Å [BiCl₄Br₂ octahedron, angles 86 to 93°]", "Br": "2 Bi at 2.86 Å (91° apart)", "Cl1": "2 Bi at 2.74 Å (94° apart)", "Cl2": "2 Bi at 2.73 Å (94° apart)", "Cl3": "2 Bi at 2.73 and 2.74 Å (96° apart)"}, "lowest_mixture_of_other_formulas": [{"formula": "BiCl3", "space_group": "Cmc2_1", "share_of_atoms": 0.667, "formation_energy_eV_per_atom": -1.23, "structure_is_from": "our own calculations"}, {"formula": "BiBr3", "space_group": "C2/m", "share_of_atoms": 0.333, "formation_energy_eV_per_atom": -0.814, "structure_is_from": "the Materials Project"}], "energy_above_that_mixture_meV_per_atom": 23}, "structure": {"cell": {"a": 7.051, "b": 12.045, "c": 6.575, "beta": 110.81}, "sites": [["Bi", "4b", 0, 0.1662, 0], ["Br", "4b", 0.2414, 0.1674, 0.7308], ["Cl", "2a", 0.2314, 0, 0.2519], ["Cl", "2a", 0.7719, 0, 0.7472], ["Cl", "4b", 0.2542, 0.3264, 0.243]], "relaxed_in": "r²SCAN+rVV10", "before_relaxation": {"source": "a guess, made by putting other elements into another crystal's structure, and relaxing or resizing it with learned potentials", "space_group": "Cm", "cell": {"a": 7.152, "b": 12.178, "c": 6.821, "beta": 109.19}, "sites": [["Bi", "4b", 0, 0.1669, 0], ["Br", "4b", 0.2492, 0.1681, 0.7435], ["Cl", "2a", 0.2074, 0, 0.2439], ["Cl", "2a", 0.7755, 0, 0.7707], ["Cl", "4b", 0.2618, 0.3167, 0.2417]]}}, "notes_on_the_results": {"notes": ["Through its 2 Br and 4 Cl, Bi shares edges with 3 Bi.", "The strongest bonds, judged by their lengths, form layers, and the shortest contact between those is Br–Cl at 3.72 Å.", "An estimate puts this formula's other structure higher. It rests on a stored DFT result in the DFT code's r²SCAN+D4, shifted by a fit to the scale of the DFT code's r²SCAN+rVV10. Only the shift depends on a structure that a learned potential relaxed.", "No moments survive from a start with parallel spins.", "The band gap is indirect, from a point near k = (0.25, 0, 0.16) to the zone-boundary point k = (0, 0, 0.5). The least direct gap lies at the zone-boundary point k = (0, 0, 0.5). Here k is in the reciprocal axes of the conventional cell."]}, "run_times": {"relaxation_and_ground_state": ["The learned potential PET-MAD, first guess at the structure, which DFT may not use (8 atoms): 9 s on 4 vCPUs (AMD EPYC).", "r²SCAN+rVV10 single point, 2 runs (8 atoms): 14 s (3×3×3 k-mesh) and 15 s (36 k-points, spin-polarised) on 4 vCPUs (Intel Xeon).", "r²SCAN+rVV10 relaxation (8 atoms, 36 k-points, 7 steps): 29 s on 4 vCPUs (Intel Xeon).", "r²SCAN+rVV10 relaxation (8 atoms, 135 k-points, 5 steps): 9 s on 16 vCPUs (AMD EPYC).", "r²SCAN+rVV10 single point with band energies (8 atoms, 36 k-points, bands at 99 k-points): 11 s on 16 vCPUs (Intel Xeon).", "r²SCAN+rVV10 single point with band energies, 2 runs (8 atoms, 36 k-points): 14 s (bands at 10 k-points) and 22 s (bands at 35 k-points) on 4 vCPUs (Intel Xeon).", "r²SCAN+rVV10+SOC single point with band energies, 2 runs (8 atoms, 3×3×3 k-mesh): 9 s (bands at 12 k-points) and 12 s (with a search for the band edges over many further k-points) on 16 vCPUs (Intel Xeon).", "Together these used 18 vCPU-minutes."]}}